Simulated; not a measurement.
{"material": "amorphous Mg₀.₆Lu₀.₄O₁.₂ on 4H-SiC", "family": "amorphous insulators on GaN and silicon carbide", "design": {"channel": "4H-SiC", "host": "Mg", "guest": "Lu", "share": 0.4, "nitrogen": 0}, "what": "one periodic stack of amorphous Mg₀.₆Lu₀.₄O₁.₂ and 4H-SiC(0001), with two interfaces", "formula": "Lu20Mg30C120H24O72Si120", "method": "Quenched from the melt with the learned potential PET-MAD, and partly relaxed in r²SCAN with the channel's inner planes held. The barriers use this stack's line-up, HSE06 edges for the channel, and dielectric-dependent PBE0 edges for the vibrating glass. The channel is two mirrored halves, whose backs are capped with hydrogen and face each other across a gap.", "check_against_measurements": {"summary": "Barriers for holes were compared with 18 photoemission values from three groups, mostly of simple oxides on GaN. A change of insulator within one group's values was 0.63 eV off, against 1.03 eV for predicting no change, but among the metal oxides alone it was hardly better than predicting no change. Barriers for electrons failed the same check (1.6 eV off, no better than no change), and oxynitrides, the interface's own dipole and the other properties are unchecked.", "properties": {"barrier for holes": {"bar": "missed, with an error in a change of 0.63 eV, where 0.5 was allowed and predicting no change gives 1.03", "least_change_taken_as_resolved": "0.65 eV"}}, "failed": {"barrier for electrons": "an error in a change of 1.63 eV, against a bar of 0.50 and 1.60 for predicting no change"}}, "known_limit": "Against 12 measured cases on GaN and SiC, ten of this method's conduction edges were within about 0.8 eV, as often high as low. MgO's was about 3 eV too low, and that of an oxide of Al and Ti 1.5 eV too high. So a change in the barrier for electrons between insulators was no better than predicting none.", "caveats": ["By our own rule, a cell is partly crystallised if its cations' strongest Bragg peak is over half a perfect crystal's. Glassy ones have 0.15 to 0.4 of it, and some lie between.", "The hybrid's gaps of these glasses can miss those of real films by about 2 eV either way. Silica's is 9.9 eV against a measured 8.9 (Afanas'ev and Stesmans, 2000), and MgO's barriers on GaN are 2.3 eV for holes and 0.1 for electrons, against a measured 1.2 and 2.8 (Supardan and colleagues, 2019)."], "why_null": "On GaN, this method put the conduction edge about 3 eV too low for MgO, and 1.5 eV too high for an oxide of Al and Ti, so it gives no barrier for electrons for insulators like those.", "quench_ps": 13.8, "partly_crystallised": false, "strongest_bragg_peak_of_the_cations": 0.361, "barriers_ev": {"electrons": null, "holes": 3.208}, "r2scan_gap_at_one_k_point_ev": 1.304, "largest_force_left_ev_angstrom": 0.121, "structure_from_learned_potential": {"lattice_angstrom": [[9.228, 5.328, 0.0], [-9.228, 5.328, 0.0], [0.0, 0.0, 46.034]], "sites_fractional": [["Si", 0.0072, 0.5037, 0.5955], ["Si", 0.1672, 0.8357, 0.5951], ["Si", 0.9999, 0.9986, 0.5967], ["Si", 0.1689, 0.3355, 0.5969], ["Si", 0.3362, 0.6691, 0.5957], ["Si", 0.3368, 0.1706, 0.5951], ["Si", 0.5023, 0.5018, 0.5961], ["Si", 0.6671, 0.8343, 0.5952], ["Si", 0.5001, 0.0021, 0.5949], ["Si", 0.6684, 0.3374, 0.5957], ["Si", 0.8359, 0.6704, 0.5965], ["Si", 0.8353, 0.1684, 0.5948], ["C", 0.1707, 0.6701, 0.5816], ["C", 0.335, 0.0031, 0.5813], ["C", 0.1671, 0.1673, 0.5828], ["C", 0.3356, 0.5019, 0.5823], ["C", 0.5017, 0.8358, 0.5818], ["C", 0.5027, 0.3366, 0.5817], ["C", 0.6677, 0.668, 0.582], ["C", 0.8345, 0.0006, 0.5822], ["C", 0.6676, 0.1695, 0.5819], ["C", 0.8369, 0.5026, 0.5828], ["C", 0.0004, 0.8343, 0.5816], ["C", 0.0026, 0.3345, 0.5818], ["Si", 0.1673, 0.6671, 0.5407], ["Si", 0.3335, 0.0006, 0.5405], ["Si", 0.1664, 0.1666, 0.5412], ["Si", 0.3336, 0.5002, 0.541], ["Si", 0.5001, 0.8335, 0.5406], ["Si", 0.5004, 0.334, 0.5407], ["Si", 0.6667, 0.6668, 0.5409], ["Si", 0.8337, 0.9999, 0.5408], ["Si", 0.6667, 0.1673, 0.5407], ["Si", 0.834, 0.5006, 0.5411], ["Si", 0.9998, 0.8334, 0.5408], ["Si", 0.0007, 0.3335, 0.5408], ["C", 0.1667, 0.5, 0.5271], ["C", 0.3333, 0.8333, 0.5271], ["C", 0.1667, 1.0, 0.5271], ["C", 0.3333, 0.3333, 0.5271], ["C", 0.5, 0.6667, 0.5271], ["C", 0.5, 0.1667, 0.5271], ["C", 0.6667, 0.5, 0.5271], ["C", 0.8333, 0.8333, 0.5271], ["C", 0.6667, 1.0, 0.5271], ["C", 0.8333, 0.3333, 0.5271], ["C", 0.0, 0.6667, 0.5271], ["C", 0.0, 0.1667, 0.5271], ["Si", 0.1667, 0.5, 0.4859], ["Si", 0.3333, 0.8333, 0.4859], ["Si", 0.1667, 1.0, 0.4859], ["Si", 0.3333, 0.3333, 0.4859], ["Si", 0.5, 0.6667, 0.4859], ["Si", 0.5, 0.1667, 0.4859], ["Si", 0.6667, 0.5, 0.4859], ["Si", 0.8333, 0.8333, 0.4859], ["Si", 0.6667, 1.0, 0.4859], ["Si", 0.8333, 0.3333, 0.4859], ["Si", 0.0, 0.6667, 0.4859], ["Si", 0.0, 0.1667, 0.4859], ["C", 0.1667, 0.6667, 0.4722], ["C", 0.3333, 0.0, 0.4722], ["C", 0.1667, 0.1667, 0.4722], ["C", 0.3333, 0.5, 0.4722], ["C", 0.5, 0.8333, 0.4722], ["C", 0.5, 0.3333, 0.4722], ["C", 0.6667, 0.6667, 0.4722], ["C", 0.8333, 0.0, 0.4722], ["C", 0.6667, 0.1667, 0.4722], ["C", 0.8333, 0.5, 0.4722], ["C", 0.0, 0.8333, 0.4722], ["C", 0.0, 0.3333, 0.4722], ["Si", 0.1667, 0.6667, 0.4312], ["Si", 0.3333, 0.0, 0.4312], ["Si", 0.1667, 0.1667, 0.4312], ["Si", 0.3333, 0.5, 0.4312], ["Si", 0.5, 0.8333, 0.4312], ["Si", 0.5, 0.3333, 0.4312], ["Si", 0.6667, 0.6667, 0.4312], ["Si", 0.8333, 0.0, 0.4312], ["Si", 0.6667, 0.1667, 0.4312], ["Si", 0.8333, 0.5, 0.4312], ["Si", 0.0, 0.8333, 0.4312], ["Si", 0.0, 0.3333, 0.4312], ["C", 1.0, 0.5, 0.4177], ["C", 0.1667, 0.8333, 0.4177], ["C", 0.0, 0.0, 0.4177], ["C", 0.1667, 0.3333, 0.4177], ["C", 0.3333, 0.6667, 0.4177], ["C", 0.3333, 0.1667, 0.4177], ["C", 0.5, 0.5, 0.4177], ["C", 0.6667, 0.8333, 0.4177], ["C", 0.5, 1.0, 0.4177], ["C", 0.6667, 0.3333, 0.4177], ["C", 0.8333, 0.6667, 0.4177], ["C", 0.8333, 0.1667, 0.4177], ["Si", 1.0, 0.5, 0.3765], ["Si", 0.1667, 0.8333, 0.3765], ["Si", 0.0, 0.0, 0.3765], ["Si", 0.1667, 0.3333, 0.3765], ["Si", 0.3333, 0.6667, 0.3765], ["Si", 0.3333, 0.1667, 0.3765], ["Si", 0.5, 0.5, 0.3765], ["Si", 0.6667, 0.8333, 0.3765], ["Si", 0.5, 1.0, 0.3765], ["Si", 0.6667, 0.3333, 0.3765], ["Si", 0.8333, 0.6667, 0.3765], ["Si", 0.8333, 0.1667, 0.3765], ["C", 0.1667, 0.6667, 0.3628], ["C", 0.3333, 0.0, 0.3628], ["C", 0.1667, 0.1667, 0.3628], ["C", 0.3333, 0.5, 0.3628], ["C", 0.5, 0.8333, 0.3628], ["C", 0.5, 0.3333, 0.3628], ["C", 0.6667, 0.6667, 0.3628], ["C", 0.8333, 0.0, 0.3628], ["C", 0.6667, 0.1667, 0.3628], ["C", 0.8333, 0.5, 0.3628], ["C", 0.0, 0.8333, 0.3628], ["C", 0.0, 0.3333, 0.3628], ["H", 0.1667, 0.6667, 0.3396], ["H", 0.3333, 0.0, 0.3396], ["H", 0.1667, 0.1667, 0.3396], ["H", 0.3333, 0.5, 0.3396], ["H", 0.5, 0.8333, 0.3396], ["H", 0.5, 0.3333, 0.3396], ["H", 0.6667, 0.6667, 0.3396], ["H", 0.8333, 0.0, 0.3396], ["H", 0.6667, 0.1667, 0.3396], ["H", 0.8333, 0.5, 0.3396], ["H", 0.0, 0.8333, 0.3396], ["H", 0.0, 0.3333, 0.3396], ["Si", 0.9969, 0.4974, 0.0004], ["Si", 0.1644, 0.8329, 0.0005], ["Si", 0.9977, 0.9974, 0.9995], ["Si", 0.1621, 0.3313, 0.0009], ["Si", 0.3311, 0.6661, 0.0001], ["Si", 0.3293, 0.1652, 0.0001], ["Si", 0.4957, 0.5009, 1.0], ["Si", 0.6649, 0.8316, 0.9984], ["Si", 0.5003, 0.9978, 0.9999], ["Si", 0.665, 0.3318, 0.0002], ["Si", 0.8308, 0.6642, 0.9996], ["Si", 0.8304, 0.1653, 0.9988], ["C", 0.1645, 0.6652, 0.0137], ["C", 0.3336, 0.0005, 0.0135], ["C", 0.1638, 0.165, 0.0137], ["C", 0.3294, 0.4991, 0.0139], ["C", 0.499, 0.8314, 0.0132], ["C", 0.4973, 0.333, 0.013], ["C", 0.6642, 0.6659, 0.0132], ["C", 0.8307, 0.9984, 0.0127], ["C", 0.6647, 0.165, 0.0136], ["C", 0.8311, 0.4983, 0.0138], ["C", 0.9973, 0.8317, 0.0138], ["C", 0.9964, 0.331, 0.0138], ["Si", 0.1663, 0.6663, 0.0547], ["Si", 0.3337, 0.0003, 0.0546], ["Si", 0.166, 0.1662, 0.0548], ["Si", 0.3327, 0.5, 0.0548], ["Si", 0.5002, 0.833, 0.0545], ["Si", 0.4996, 0.3333, 0.0545], ["Si", 0.6664, 0.6669, 0.0544], ["Si", 0.8326, 0.9995, 0.0541], ["Si", 0.6664, 0.1663, 0.0546], ["Si", 0.833, 0.4999, 0.0547], ["Si", 0.9993, 0.833, 0.0546], ["Si", 0.9991, 0.3327, 0.0547], ["C", 0.1667, 0.5, 0.0683], ["C", 0.3333, 0.8333, 0.0683], ["C", 0.1667, 1.0, 0.0683], ["C", 0.3333, 0.3333, 0.0683], ["C", 0.5, 0.6667, 0.0683], ["C", 0.5, 0.1667, 0.0683], ["C", 0.6667, 0.5, 0.0683], ["C", 0.8333, 0.8333, 0.0683], ["C", 0.6667, 1.0, 0.0683], ["C", 0.8333, 0.3333, 0.0683], ["C", 0.0, 0.6667, 0.0683], ["C", 0.0, 0.1667, 0.0683], ["Si", 0.1667, 0.5, 0.1094], ["Si", 0.3333, 0.8333, 0.1094], ["Si", 0.1667, 1.0, 0.1094], ["Si", 0.3333, 0.3333, 0.1094], ["Si", 0.5, 0.6667, 0.1094], ["Si", 0.5, 0.1667, 0.1094], ["Si", 0.6667, 0.5, 0.1094], ["Si", 0.8333, 0.8333, 0.1094], ["Si", 0.6667, 1.0, 0.1094], ["Si", 0.8333, 0.3333, 0.1094], ["Si", 0.0, 0.6667, 0.1094], ["Si", 0.0, 0.1667, 0.1094], ["C", 0.1667, 0.6667, 0.1231], ["C", 0.3333, 0.0, 0.1231], ["C", 0.1667, 0.1667, 0.1231], ["C", 0.3333, 0.5, 0.1231], ["C", 0.5, 0.8333, 0.1231], ["C", 0.5, 0.3333, 0.1231], ["C", 0.6667, 0.6667, 0.1231], ["C", 0.8333, 0.0, 0.1231], ["C", 0.6667, 0.1667, 0.1231], ["C", 0.8333, 0.5, 0.1231], ["C", 0.0, 0.8333, 0.1231], ["C", 0.0, 0.3333, 0.1231], ["Si", 0.1667, 0.6667, 0.1641], ["Si", 0.3333, 0.0, 0.1641], ["Si", 0.1667, 0.1667, 0.1641], ["Si", 0.3333, 0.5, 0.1641], ["Si", 0.5, 0.8333, 0.1641], ["Si", 0.5, 0.3333, 0.1641], ["Si", 0.6667, 0.6667, 0.1641], ["Si", 0.8333, 0.0, 0.1641], ["Si", 0.6667, 0.1667, 0.1641], ["Si", 0.8333, 0.5, 0.1641], ["Si", 0.0, 0.8333, 0.1641], ["Si", 0.0, 0.3333, 0.1641], ["C", 1.0, 0.5, 0.1776], ["C", 0.1667, 0.8333, 0.1776], ["C", 0.0, 0.0, 0.1776], ["C", 0.1667, 0.3333, 0.1776], ["C", 0.3333, 0.6667, 0.1776], ["C", 0.3333, 0.1667, 0.1776], ["C", 0.5, 0.5, 0.1776], ["C", 0.6667, 0.8333, 0.1776], ["C", 0.5, 1.0, 0.1776], ["C", 0.6667, 0.3333, 0.1776], ["C", 0.8333, 0.6667, 0.1776], ["C", 0.8333, 0.1667, 0.1776], ["Si", 1.0, 0.5, 0.2188], ["Si", 0.1667, 0.8333, 0.2188], ["Si", 0.0, 0.0, 0.2188], ["Si", 0.1667, 0.3333, 0.2188], ["Si", 0.3333, 0.6667, 0.2188], ["Si", 0.3333, 0.1667, 0.2188], ["Si", 0.5, 0.5, 0.2188], ["Si", 0.6667, 0.8333, 0.2188], ["Si", 0.5, 1.0, 0.2188], ["Si", 0.6667, 0.3333, 0.2188], ["Si", 0.8333, 0.6667, 0.2188], ["Si", 0.8333, 0.1667, 0.2188], ["C", 0.1667, 0.6667, 0.2325], ["C", 0.3333, 0.0, 0.2325], ["C", 0.1667, 0.1667, 0.2325], ["C", 0.3333, 0.5, 0.2325], ["C", 0.5, 0.8333, 0.2325], ["C", 0.5, 0.3333, 0.2325], ["C", 0.6667, 0.6667, 0.2325], ["C", 0.8333, 0.0, 0.2325], ["C", 0.6667, 0.1667, 0.2325], ["C", 0.8333, 0.5, 0.2325], ["C", 0.0, 0.8333, 0.2325], ["C", 0.0, 0.3333, 0.2325], ["H", 0.1667, 0.6667, 0.2557], ["H", 0.3333, 0.0, 0.2557], ["H", 0.1667, 0.1667, 0.2557], ["H", 0.3333, 0.5, 0.2557], ["H", 0.5, 0.8333, 0.2557], ["H", 0.5, 0.3333, 0.2557], ["H", 0.6667, 0.6667, 0.2557], ["H", 0.8333, 0.0, 0.2557], ["H", 0.6667, 0.1667, 0.2557], ["H", 0.8333, 0.5, 0.2557], ["H", 0.0, 0.8333, 0.2557], ["H", 0.0, 0.3333, 0.2557], ["O", 0.3992, 0.8882, 0.8516], ["O", 0.828, 0.6615, 0.9644], ["O", 0.6664, 0.5061, 0.7427], ["O", 0.1728, 0.8459, 0.6301], ["Mg", 0.3134, 0.2265, 0.8746], ["O", 0.0049, 0.7175, 0.8567], ["Mg", 0.0236, 0.5405, 0.7027], ["Lu", 0.667, 0.0068, 0.6596], ["O", 0.0321, 0.239, 0.7939], ["O", 0.0293, 0.172, 0.9113], ["O", 0.6077, 0.9892, 0.902], ["O", 0.8276, 0.1668, 0.6303], ["O", 0.4859, 0.6769, 0.8899], ["O", 0.8445, 0.833, 0.9008], ["Mg", 0.4807, 0.6579, 0.781], ["O", 0.6831, 0.4845, 0.9104], ["Mg", 0.497, 0.1655, 0.6552], ["Mg", 0.1692, 0.996, 0.7681], ["O", 0.6632, 0.1851, 0.6818], ["O", 0.1961, 0.6732, 0.6827], ["O", 0.4807, 0.1563, 0.9176], ["O", 0.5079, 0.8441, 0.6869], ["O", 0.5964, 0.5528, 0.7959], ["Lu", 0.827, 0.1874, 0.8187], ["Mg", 0.4374, 0.0097, 0.8882], ["O", 0.0113, 0.3546, 0.6884], ["O", 0.1864, 0.5224, 0.9155], ["Mg", 0.152, 0.6705, 0.9432], ["Lu", 0.4872, 0.3522, 0.7716], ["Mg", 0.3163, 0.7013, 0.8265], ["O", 0.6156, 0.1047, 0.8001], ["O", 0.6614, 0.671, 0.682], ["O", 0.1153, 0.5731, 0.7405], ["Mg", 0.8244, 0.832, 0.6552], ["O", 0.4896, 0.329, 0.6901], ["O", 0.803, 0.3112, 0.9133], ["Mg", 0.4993, 0.6644, 0.6555], ["O", 0.3327, 0.3797, 0.8479], ["O", 0.6627, 0.8329, 0.6315], ["Lu", 0.6667, 0.3453, 0.7127], ["Mg", 0.1918, 0.2291, 0.8197], ["O", 0.826, 0.1726, 0.9636], ["O", 0.3104, 0.8427, 0.9147], ["O", 0.3318, 0.9952, 0.6788], ["O", 0.5039, 0.9932, 0.9639], ["O", 0.5113, 0.7283, 0.7399], ["Mg", 0.1866, 0.5063, 0.6575], ["Lu", 0.3287, 0.7741, 0.7173], ["O", 0.2727, 0.621, 0.7876], ["O", 0.33, 0.6639, 0.964], ["O", 0.6649, 0.8287, 0.9623], ["O", 0.1086, 0.1094, 0.739], ["Mg", 0.8326, 0.5026, 0.9402], ["O", 0.8269, 0.9792, 0.6854], ["Lu", 0.6795, 0.3293, 0.879], ["Mg", 0.3297, 0.3338, 0.6565], ["Mg", 0.1399, 0.7083, 0.7738], ["Mg", 0.1516, 0.1657, 0.9426], ["O", 0.2425, 0.8979, 0.7415], ["O", 0.324, 0.3374, 0.9114], ["Mg", 0.6848, 0.523, 0.6564], ["Mg", 0.2854, 0.4898, 0.881], ["O", 0.991, 0.6347, 0.914], ["O", 0.6652, 0.3411, 0.6322], ["O", 0.3581, 0.4313, 0.7545], ["Lu", 0.1541, 0.6868, 0.8833], ["Mg", 0.3135, 0.8278, 0.6538], ["Mg", 0.8384, 0.829, 0.9435], ["O", 0.9957, 0.9847, 0.6323], ["O", 0.8352, 0.4963, 0.6861], ["O", 0.6665, 0.3325, 0.9646], ["O", 0.4784, 0.4986, 0.9646], ["O", 0.1739, 0.8367, 0.9656], ["O", 0.9495, 0.8911, 0.7827], ["O", 0.3126, 0.1703, 0.7956], ["O", 0.5166, 0.7263, 0.8242], ["O", 0.8, 0.0275, 0.8477], ["Lu", 0.3072, 0.1047, 0.7125], ["O", 0.3189, 0.16, 0.9639], ["Lu", 0.4171, 0.0575, 0.8204], ["Mg", 0.885, 0.5373, 0.8325], ["O", 0.7684, 0.0431, 0.7462], ["Lu", 0.5044, 0.352, 0.9361], ["Lu", 0.8544, 0.3475, 0.6564], ["O", 0.3447, 0.1773, 0.6311], ["Mg", 0.3367, 0.9955, 0.945], ["O", 0.179, 0.3453, 0.6322], ["Lu", 0.4999, 0.5431, 0.7135], ["Lu", 0.5459, 0.5533, 0.8405], ["Mg", 0.618, 0.0853, 0.7586], ["Lu", 0.9454, 0.0259, 0.8788], ["O", 0.8221, 0.341, 0.8435], ["O", 0.9456, 0.6373, 0.7954], ["O", 0.8287, 0.6745, 0.6318], ["Mg", 0.7934, 0.6516, 0.7741], ["O", 0.4967, 0.0014, 0.631], ["O", 0.1571, 0.3279, 0.965], ["Mg", 0.1761, 0.0091, 0.6506], ["O", 0.5173, 0.1904, 0.7448], ["Mg", 0.6733, 0.8798, 0.7158], ["Mg", 0.6582, 0.1564, 0.9385], ["Mg", 0.9389, 0.0549, 0.7656], ["Lu", 0.4998, 0.8113, 0.9305], ["Lu", 0.5861, 0.8664, 0.8626], ["O", 0.3468, 0.5021, 0.6812], ["O", 0.4587, 0.1738, 0.8604], ["Lu", 0.1642, 0.4297, 0.7641], ["O", 0.0236, 0.5035, 0.6308], ["O", 0.5055, 0.4998, 0.6322], ["Mg", 0.8461, 0.658, 0.8891], ["O", 0.3428, 0.6754, 0.6317], ["O", 0.7197, 0.53, 0.8543], ["O", 0.9999, 0.9962, 0.964], ["O", 0.124, 0.0677, 0.8499], ["O", 0.1885, 0.152, 0.6804], ["Lu", 0.0385, 0.8575, 0.8227], ["Mg", 0.3119, 0.4855, 0.9425], ["Lu", 0.0191, 0.1618, 0.6991], ["O", 0.996, 0.4969, 0.9647], ["O", 0.1918, 0.5621, 0.854], ["O", 0.2218, 0.8776, 0.8026], ["Lu", 0.9866, 0.3259, 0.9316]]}, "structure_after_r2scan": {"lattice_angstrom": [[9.228, 5.328, 0.0], [-9.228, 5.328, 0.0], [0.0, 0.0, 46.034]], "sites_fractional": [["Si", 0.0072, 0.5035, 0.5952], ["Si", 0.1668, 0.835, 0.5947], ["Si", 0.0001, 0.9982, 0.5962], ["Si", 0.1687, 0.3348, 0.5966], ["Si", 0.3357, 0.6683, 0.5954], ["Si", 0.3368, 0.1701, 0.5948], ["Si", 0.502, 0.5013, 0.5959], ["Si", 0.6667, 0.8335, 0.5948], ["Si", 0.4998, 0.0011, 0.5945], ["Si", 0.6681, 0.3368, 0.5954], ["Si", 0.8358, 0.6699, 0.5961], ["Si", 0.8353, 0.1678, 0.5945], ["C", 0.1705, 0.6696, 0.5815], ["C", 0.3349, 0.0025, 0.5813], ["C", 0.1674, 0.1671, 0.5826], ["C", 0.3354, 0.5014, 0.5822], ["C", 0.5013, 0.835, 0.5817], ["C", 0.5026, 0.3362, 0.5817], ["C", 0.6676, 0.6675, 0.5819], ["C", 0.8344, 0.0003, 0.5821], ["C", 0.6675, 0.1689, 0.5819], ["C", 0.8368, 0.5022, 0.5827], ["C", 0.0004, 0.8338, 0.5813], ["C", 0.0024, 0.334, 0.5817], ["Si", 0.1673, 0.667, 0.5406], ["Si", 0.3335, 0.0004, 0.5405], ["Si", 0.1664, 0.1665, 0.5411], ["Si", 0.3337, 0.5002, 0.541], ["Si", 0.5, 0.8333, 0.5406], ["Si", 0.5004, 0.3339, 0.5406], ["Si", 0.6666, 0.6666, 0.5408], ["Si", 0.8337, 0.9998, 0.5408], ["Si", 0.6666, 0.1672, 0.5407], ["Si", 0.834, 0.5004, 0.5411], ["Si", 0.9998, 0.8332, 0.5407], ["Si", 0.0007, 0.3333, 0.5408], ["C", 0.1667, 0.5, 0.5271], ["C", 0.3333, 0.8333, 0.5271], ["C", 0.1667, 1.0, 0.5271], ["C", 0.3333, 0.3333, 0.5271], ["C", 0.5, 0.6667, 0.5271], ["C", 0.5, 0.1667, 0.5271], ["C", 0.6667, 0.5, 0.5271], ["C", 0.8333, 0.8333, 0.5271], ["C", 0.6667, 1.0, 0.5271], ["C", 0.8333, 0.3333, 0.5271], ["C", 0.0, 0.6667, 0.5271], ["C", 0.0, 0.1667, 0.5271], ["Si", 0.1667, 0.5, 0.4859], ["Si", 0.3333, 0.8333, 0.4859], ["Si", 0.1667, 1.0, 0.4859], ["Si", 0.3333, 0.3333, 0.4859], ["Si", 0.5, 0.6667, 0.4859], ["Si", 0.5, 0.1667, 0.4859], ["Si", 0.6667, 0.5, 0.4859], ["Si", 0.8333, 0.8333, 0.4859], ["Si", 0.6667, 1.0, 0.4859], ["Si", 0.8333, 0.3333, 0.4859], ["Si", 0.0, 0.6667, 0.4859], ["Si", 0.0, 0.1667, 0.4859], ["C", 0.1667, 0.6667, 0.4722], ["C", 0.3333, 0.0, 0.4722], ["C", 0.1667, 0.1667, 0.4722], ["C", 0.3333, 0.5, 0.4722], ["C", 0.5, 0.8333, 0.4722], ["C", 0.5, 0.3333, 0.4722], ["C", 0.6667, 0.6667, 0.4722], ["C", 0.8333, 0.0, 0.4722], ["C", 0.6667, 0.1667, 0.4722], ["C", 0.8333, 0.5, 0.4722], ["C", 0.0, 0.8333, 0.4722], ["C", 0.0, 0.3333, 0.4722], ["Si", 0.1667, 0.6667, 0.4312], ["Si", 0.3333, 0.0, 0.4312], ["Si", 0.1667, 0.1667, 0.4312], ["Si", 0.3333, 0.5, 0.4312], ["Si", 0.5, 0.8333, 0.4312], ["Si", 0.5, 0.3333, 0.4312], ["Si", 0.6667, 0.6667, 0.4312], ["Si", 0.8333, 0.0, 0.4312], ["Si", 0.6667, 0.1667, 0.4312], ["Si", 0.8333, 0.5, 0.4312], ["Si", 0.0, 0.8333, 0.4312], ["Si", 0.0, 0.3333, 0.4312], ["C", 1.0, 0.5, 0.4177], ["C", 0.1667, 0.8333, 0.4177], ["C", 0.0, 0.0, 0.4177], ["C", 0.1667, 0.3333, 0.4177], ["C", 0.3333, 0.6667, 0.4177], ["C", 0.3333, 0.1667, 0.4177], ["C", 0.5, 0.5, 0.4177], ["C", 0.6667, 0.8333, 0.4177], ["C", 0.5, 1.0, 0.4177], ["C", 0.6667, 0.3333, 0.4177], ["C", 0.8333, 0.6667, 0.4177], ["C", 0.8333, 0.1667, 0.4177], ["Si", 1.0, 0.5, 0.3765], ["Si", 0.1667, 0.8333, 0.3765], ["Si", 0.0, 0.0, 0.3765], ["Si", 0.1667, 0.3333, 0.3765], ["Si", 0.3333, 0.6667, 0.3765], ["Si", 0.3333, 0.1667, 0.3765], ["Si", 0.5, 0.5, 0.3765], ["Si", 0.6667, 0.8333, 0.3765], ["Si", 0.5, 1.0, 0.3765], ["Si", 0.6667, 0.3333, 0.3765], ["Si", 0.8333, 0.6667, 0.3765], ["Si", 0.8333, 0.1667, 0.3765], ["C", 0.1667, 0.6667, 0.3628], ["C", 0.3333, 0.0, 0.3628], ["C", 0.1667, 0.1667, 0.3628], ["C", 0.3333, 0.5, 0.3628], ["C", 0.5, 0.8333, 0.3628], ["C", 0.5, 0.3333, 0.3628], ["C", 0.6667, 0.6667, 0.3628], ["C", 0.8333, 0.0, 0.3628], ["C", 0.6667, 0.1667, 0.3628], ["C", 0.8333, 0.5, 0.3628], ["C", 0.0, 0.8333, 0.3628], ["C", 0.0, 0.3333, 0.3628], ["H", 0.1667, 0.6667, 0.3396], ["H", 0.3333, 0.0, 0.3396], ["H", 0.1667, 0.1667, 0.3396], ["H", 0.3333, 0.5, 0.3396], ["H", 0.5, 0.8333, 0.3396], ["H", 0.5, 0.3333, 0.3396], ["H", 0.6667, 0.6667, 0.3396], ["H", 0.8333, 0.0, 0.3396], ["H", 0.6667, 0.1667, 0.3396], ["H", 0.8333, 0.5, 0.3396], ["H", 0.0, 0.8333, 0.3396], ["H", 0.0, 0.3333, 0.3396], ["Si", 0.9971, 0.4967, 0.0005], ["Si", 0.1642, 0.8324, 0.0004], ["Si", 0.9976, 0.9964, 0.9995], ["Si", 0.1621, 0.3305, 0.001], ["Si", 0.3314, 0.6655, 0.0002], ["Si", 0.3295, 0.1646, 0.0001], ["Si", 0.4961, 0.5005, 0.0], ["Si", 0.6654, 0.8311, 0.9986], ["Si", 0.5005, 0.9972, 0.9999], ["Si", 0.6651, 0.3311, 0.0001], ["Si", 0.831, 0.6633, 0.9996], ["Si", 0.8306, 0.1647, 0.9991], ["C", 0.1647, 0.6648, 0.0135], ["C", 0.3337, 0.9998, 0.0133], ["C", 0.1639, 0.1644, 0.0136], ["C", 0.3296, 0.4986, 0.0138], ["C", 0.4993, 0.8311, 0.0131], ["C", 0.4976, 0.3326, 0.0129], ["C", 0.6646, 0.6654, 0.0131], ["C", 0.8311, 0.998, 0.0127], ["C", 0.6647, 0.1645, 0.0135], ["C", 0.8312, 0.4976, 0.0137], ["C", 0.9973, 0.8309, 0.0137], ["C", 0.9968, 0.3305, 0.0138], ["Si", 0.1662, 0.6662, 0.0546], ["Si", 0.3337, 0.0002, 0.0545], ["Si", 0.166, 0.1659, 0.0547], ["Si", 0.3326, 0.4999, 0.0548], ["Si", 0.5002, 0.8329, 0.0545], ["Si", 0.4996, 0.3332, 0.0544], ["Si", 0.6664, 0.6667, 0.0543], ["Si", 0.8327, 0.9994, 0.0541], ["Si", 0.6663, 0.1662, 0.0545], ["Si", 0.833, 0.4997, 0.0546], ["Si", 0.9992, 0.8328, 0.0545], ["Si", 0.9991, 0.3326, 0.0547], ["C", 0.1667, 0.5, 0.0683], ["C", 0.3333, 0.8333, 0.0683], ["C", 0.1667, 1.0, 0.0683], ["C", 0.3333, 0.3333, 0.0683], ["C", 0.5, 0.6667, 0.0683], ["C", 0.5, 0.1667, 0.0683], ["C", 0.6667, 0.5, 0.0683], ["C", 0.8333, 0.8333, 0.0683], ["C", 0.6667, 1.0, 0.0683], ["C", 0.8333, 0.3333, 0.0683], ["C", 0.0, 0.6667, 0.0683], ["C", 0.0, 0.1667, 0.0683], ["Si", 0.1667, 0.5, 0.1094], ["Si", 0.3333, 0.8333, 0.1094], ["Si", 0.1667, 1.0, 0.1094], ["Si", 0.3333, 0.3333, 0.1094], ["Si", 0.5, 0.6667, 0.1094], ["Si", 0.5, 0.1667, 0.1094], ["Si", 0.6667, 0.5, 0.1094], ["Si", 0.8333, 0.8333, 0.1094], ["Si", 0.6667, 1.0, 0.1094], ["Si", 0.8333, 0.3333, 0.1094], ["Si", 0.0, 0.6667, 0.1094], ["Si", 0.0, 0.1667, 0.1094], ["C", 0.1667, 0.6667, 0.1231], ["C", 0.3333, 0.0, 0.1231], ["C", 0.1667, 0.1667, 0.1231], ["C", 0.3333, 0.5, 0.1231], ["C", 0.5, 0.8333, 0.1231], ["C", 0.5, 0.3333, 0.1231], ["C", 0.6667, 0.6667, 0.1231], ["C", 0.8333, 0.0, 0.1231], ["C", 0.6667, 0.1667, 0.1231], ["C", 0.8333, 0.5, 0.1231], ["C", 0.0, 0.8333, 0.1231], ["C", 0.0, 0.3333, 0.1231], ["Si", 0.1667, 0.6667, 0.1641], ["Si", 0.3333, 0.0, 0.1641], ["Si", 0.1667, 0.1667, 0.1641], ["Si", 0.3333, 0.5, 0.1641], ["Si", 0.5, 0.8333, 0.1641], ["Si", 0.5, 0.3333, 0.1641], ["Si", 0.6667, 0.6667, 0.1641], ["Si", 0.8333, 0.0, 0.1641], ["Si", 0.6667, 0.1667, 0.1641], ["Si", 0.8333, 0.5, 0.1641], ["Si", 0.0, 0.8333, 0.1641], ["Si", 0.0, 0.3333, 0.1641], ["C", 1.0, 0.5, 0.1776], ["C", 0.1667, 0.8333, 0.1776], ["C", 0.0, 0.0, 0.1776], ["C", 0.1667, 0.3333, 0.1776], ["C", 0.3333, 0.6667, 0.1776], ["C", 0.3333, 0.1667, 0.1776], ["C", 0.5, 0.5, 0.1776], ["C", 0.6667, 0.8333, 0.1776], ["C", 0.5, 1.0, 0.1776], ["C", 0.6667, 0.3333, 0.1776], ["C", 0.8333, 0.6667, 0.1776], ["C", 0.8333, 0.1667, 0.1776], ["Si", 1.0, 0.5, 0.2188], ["Si", 0.1667, 0.8333, 0.2188], ["Si", 0.0, 0.0, 0.2188], ["Si", 0.1667, 0.3333, 0.2188], ["Si", 0.3333, 0.6667, 0.2188], ["Si", 0.3333, 0.1667, 0.2188], ["Si", 0.5, 0.5, 0.2188], ["Si", 0.6667, 0.8333, 0.2188], ["Si", 0.5, 1.0, 0.2188], ["Si", 0.6667, 0.3333, 0.2188], ["Si", 0.8333, 0.6667, 0.2188], ["Si", 0.8333, 0.1667, 0.2188], ["C", 0.1667, 0.6667, 0.2325], ["C", 0.3333, 0.0, 0.2325], ["C", 0.1667, 0.1667, 0.2325], ["C", 0.3333, 0.5, 0.2325], ["C", 0.5, 0.8333, 0.2325], ["C", 0.5, 0.3333, 0.2325], ["C", 0.6667, 0.6667, 0.2325], ["C", 0.8333, 0.0, 0.2325], ["C", 0.6667, 0.1667, 0.2325], ["C", 0.8333, 0.5, 0.2325], ["C", 0.0, 0.8333, 0.2325], ["C", 0.0, 0.3333, 0.2325], ["H", 0.1667, 0.6667, 0.2557], ["H", 0.3333, 0.0, 0.2557], ["H", 0.1667, 0.1667, 0.2557], ["H", 0.3333, 0.5, 0.2557], ["H", 0.5, 0.8333, 0.2557], ["H", 0.5, 0.3333, 0.2557], ["H", 0.6667, 0.6667, 0.2557], ["H", 0.8333, 0.0, 0.2557], ["H", 0.6667, 0.1667, 0.2557], ["H", 0.8333, 0.5, 0.2557], ["H", 0.0, 0.8333, 0.2557], ["H", 0.0, 0.3333, 0.2557], ["O", 0.3986, 0.8813, 0.8512], ["O", 0.8285, 0.6595, 0.9642], ["O", 0.6682, 0.5046, 0.7424], ["O", 0.1721, 0.8449, 0.6298], ["Mg", 0.3202, 0.222, 0.8751], ["O", 0.0119, 0.7114, 0.8564], ["Mg", 0.0239, 0.5378, 0.703], ["Lu", 0.667, 0.0049, 0.659], ["O", 0.0342, 0.2339, 0.7941], ["O", 0.0313, 0.1709, 0.9111], ["O", 0.6086, 0.9881, 0.9018], ["O", 0.8269, 0.1663, 0.6303], ["O", 0.4862, 0.6748, 0.8907], ["O", 0.8463, 0.8301, 0.9006], ["Mg", 0.4839, 0.653, 0.7809], ["O", 0.6849, 0.4813, 0.9101], ["Mg", 0.4965, 0.1633, 0.6546], ["Mg", 0.1766, 0.9932, 0.7686], ["O", 0.6625, 0.1826, 0.6815], ["O", 0.1956, 0.671, 0.6825], ["O", 0.4795, 0.1555, 0.9166], ["O", 0.5082, 0.8413, 0.6867], ["O", 0.5996, 0.5474, 0.7964], ["Lu", 0.8285, 0.1793, 0.8189], ["Mg", 0.438, 0.0055, 0.888], ["O", 0.011, 0.3523, 0.6882], ["O", 0.1864, 0.5195, 0.9157], ["Mg", 0.1525, 0.6694, 0.9438], ["Lu", 0.4912, 0.3506, 0.7714], ["Mg", 0.3198, 0.6905, 0.8273], ["O", 0.6195, 0.099, 0.7994], ["O", 0.6617, 0.6715, 0.6821], ["O", 0.1184, 0.5681, 0.7406], ["Mg", 0.8253, 0.8317, 0.6543], ["O", 0.487, 0.3265, 0.6903], ["O", 0.8046, 0.3085, 0.9134], ["Mg", 0.4988, 0.6634, 0.6553], ["O", 0.3374, 0.3735, 0.848], ["O", 0.6621, 0.8318, 0.6311], ["Lu", 0.6652, 0.3419, 0.7119], ["Mg", 0.1961, 0.2239, 0.8202], ["O", 0.8271, 0.172, 0.9637], ["O", 0.3109, 0.8409, 0.9146], ["O", 0.3312, 0.9934, 0.6784], ["O", 0.5042, 0.9924, 0.9636], ["O", 0.5143, 0.7275, 0.74], ["Mg", 0.1867, 0.5043, 0.657], ["Lu", 0.3298, 0.7691, 0.7168], ["O", 0.2763, 0.617, 0.788], ["O", 0.3309, 0.6639, 0.9639], ["O", 0.666, 0.8283, 0.9624], ["O", 0.1124, 0.1068, 0.739], ["Mg", 0.8341, 0.5016, 0.9406], ["O", 0.8288, 0.9772, 0.6847], ["Lu", 0.6815, 0.3247, 0.8794], ["Mg", 0.3285, 0.3322, 0.656], ["Mg", 0.1435, 0.7042, 0.7739], ["Mg", 0.1514, 0.1633, 0.9432], ["O", 0.246, 0.8947, 0.741], ["O", 0.3262, 0.3372, 0.911], ["Mg", 0.6846, 0.5229, 0.6559], ["Mg", 0.2883, 0.4815, 0.8824], ["O", 0.9929, 0.6311, 0.9138], ["O", 0.6656, 0.3403, 0.632], ["O", 0.3613, 0.4303, 0.7548], ["Lu", 0.1589, 0.6786, 0.8839], ["Mg", 0.3121, 0.8257, 0.6532], ["Mg", 0.8386, 0.8266, 0.9438], ["O", 0.9963, 0.9848, 0.6317], ["O", 0.8353, 0.4954, 0.6863], ["O", 0.6658, 0.3305, 0.9643], ["O", 0.4796, 0.4977, 0.9644], ["O", 0.1744, 0.8363, 0.9654], ["O", 0.9505, 0.8845, 0.7827], ["O", 0.3181, 0.1686, 0.7957], ["O", 0.5214, 0.721, 0.8245], ["O", 0.8005, 0.0186, 0.8477], ["Lu", 0.3074, 0.1014, 0.7121], ["O", 0.3212, 0.1605, 0.9637], ["Lu", 0.421, 0.052, 0.82], ["Mg", 0.8915, 0.5309, 0.8328], ["O", 0.7763, 0.0436, 0.745], ["Lu", 0.5057, 0.3518, 0.9364], ["Lu", 0.8547, 0.3474, 0.6559], ["O", 0.3446, 0.1766, 0.6308], ["Mg", 0.3368, 0.9949, 0.945], ["O", 0.1789, 0.3439, 0.6319], ["Lu", 0.5011, 0.5399, 0.7133], ["Lu", 0.5494, 0.5477, 0.8413], ["Mg", 0.6226, 0.0813, 0.7579], ["Lu", 0.9481, 0.0235, 0.8792], ["O", 0.8243, 0.3329, 0.8436], ["O", 0.9479, 0.6284, 0.7952], ["O", 0.8282, 0.6737, 0.6315], ["Mg", 0.7967, 0.6472, 0.7745], ["O", 0.4968, 0.9994, 0.6308], ["O", 0.1574, 0.3265, 0.9649], ["Mg", 0.1759, 0.0087, 0.65], ["O", 0.5215, 0.1875, 0.7449], ["Mg", 0.676, 0.8744, 0.7149], ["Mg", 0.659, 0.1564, 0.939], ["Mg", 0.9424, 0.0501, 0.7654], ["Lu", 0.5022, 0.8126, 0.9316], ["Lu", 0.5859, 0.8608, 0.8634], ["O", 0.347, 0.5007, 0.6814], ["O", 0.4644, 0.1705, 0.8594], ["Lu", 0.1667, 0.4258, 0.7645], ["O", 0.0227, 0.5023, 0.6305], ["O", 0.5051, 0.4993, 0.6321], ["Mg", 0.8501, 0.655, 0.8891], ["O", 0.3421, 0.6737, 0.6315], ["O", 0.7256, 0.5261, 0.854], ["O", 0.9995, 0.9941, 0.9639], ["O", 0.1261, 0.0609, 0.8503], ["O", 0.1872, 0.1493, 0.6805], ["Lu", 0.0403, 0.8515, 0.8228], ["Mg", 0.3128, 0.4851, 0.9429], ["Lu", 0.0179, 0.1586, 0.6993], ["O", 0.9965, 0.4949, 0.9647], ["O", 0.1942, 0.5507, 0.8545], ["O", 0.2229, 0.8774, 0.8017], ["Lu", 0.9874, 0.3237, 0.9324]]}, "definitions": "The barrier for holes is the channel's valence edge less the insulator's, and that for electrons is the insulator's conduction edge less the channel's. By our own rule, the glass's valence edge passes over one filled level for every 20 anions, which in oxides usually puts it 0.2 to 0.7 eV under the highest, and with nitrogen can put it further. Its conduction edge passes over up to as many empty levels that are spread over fewer than ten atoms.", "run_times": ["r²SCAN and HSE06 on the channel's crystal (8 atoms): 8 s on 16 vCPUs (Intel Xeon).", "melt, quench and vibrations of the glass with PET-MAD, 6 runs (110 atoms): 1,781 to 2,614 s each on 4 vCPUs (AMD EPYC).", "r²SCAN relaxation of the glass in the DFT code, 6 runs (110 atoms): 195 to 637 s each on 16 vCPUs (Intel Xeon).", "levels of the glass in the DFT code, once with HSE06 and twice with dielectric-dependent PBE0, 6 runs (110 atoms): 426 to 888 s each on 16 vCPUs (AMD EPYC, Intel Xeon).", "melt and quench of the insulator on the channel with PET-MAD, 10 runs (290 atoms): 672 to 1,357 s each on 16 vCPUs (AMD EPYC, Intel Xeon).", "r²SCAN relaxation of the stack in the DFT code, 10 runs (386 atoms): 282 to 606 s each on 16 vCPUs (Intel Xeon)."]}